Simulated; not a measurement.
{"formula": "K2CeTa5O15", "space_group": "P4/mbm", "property": "refractive index and optical absorption", "method": {"name": "r²SCAN+U by independent particles, moved to HSE06's gap, without excitons, local fields, phonons or spin–orbit coupling", "program": "dft", "known_error": "We have no test on magnets, and in our tests on 54 other crystals with direct gaps over 1.2 eV, it missed the refractive index measured below the gap by 3% on average."}, "notes": ["Spin–orbit coupling, which is left out, splits a partly filled f shell, and may change the gap and this spectrum markedly.", "The onsets share the error of HSE06's gap. We have no test on such magnets, and in our tests on 44 magnetic insulators of 3d metals HSE06 missed the measured gap by 0.7 eV on average.", "Coordinates of k are in the reciprocal axes of the conventional cell.", "The remaining notes are on the crystal's structure and ground state.", "In our tests on UO₂, CeO₂ and CeF₃, the gap in r²SCAN+U was about 1 to 3 eV too narrow (against the measured gaps in Chen and Kaltsoyannis, J. Phys. Chem. C 126, 11426, 2022; Lukens et al., Chemical Science, 2023; and Itoh et al., Journal of Luminescence, 2009).", "r²SCAN+U can choose the wrong magnetic order, or give one to a crystal that really has none."], "caution": "Some of these results are doubtful; see the notes after them.", "structure": {"cell": {"a": 12.591, "c": 3.918}, "sites": [["K", "4g", 0.1695, 0.6695, 0], ["Ce", "2a", 0, 0, 0], ["Ta", "2c", 0, 0.5, 0.5], ["Ta", "8j", 0.0766, 0.2139, 0.5], ["O", "2d", 0, 0.5, 0], ["O", "4h", 0.2835, 0.7835, 0.5], ["O", "8i", 0.0776, 0.1937, 0], ["O", "8j", 0.0019, 0.6573, 0.5], ["O", "8j", 0.0611, 0.8672, 0.5]], "relaxed_in": "r²SCAN+U (U = 1 eV on Ce)", "starting_structure": "a calculated one from the Materials Project"}, "values": {"refractive_index_at_long_wavelengths": 2.04, "electronic_permittivity": 4.17, "refractive_index_at_589_nm": 2.09, "refractive_index_at_589_nm_by_polarisation": {"across c": 2.08, "along c": 2.1}, "birefringence_at_long_wavelengths": 0.017, "birefringence_at_589_nm": 0.02, "abbe_number": 30, "onset_of_direct_absorption_at_1_per_μm_eV": 5.16, "onset_above_band_gap_eV": 2.41, "onset_of_direct_absorption_at_10_per_μm_eV": 5.42, "direct_absorption_at_589_nm_per_μm": 0, "efficiency_of_an_ideal_solar_cell_0.5_μm_thick_by_direct_absorption_percent": 1.6}, "ground_state": {"method": "r²SCAN+U", "program": "dft", "energy_above_hull_meV_per_atom": 0, "magnetic_order": "ferromagnetic", "kind_of_order_is_decided_in_this_method": false}, "notes_on_the_results": {"notes": ["Every transition is moved up by 1.48 eV, which makes the least direct gap 2.81 eV, as in HSE06. The band gap in HSE06 is 2.74 eV, and without phonons nothing is absorbed between the two.", "The transition across r²SCAN+U's least direct gap, at a point near k = (0.25, 0.25, 0), is forbidden or nearly so: its Kane energy 2|p|²/m is under 0.01 eV. The first transition at that point whose mean Kane energy is 1 eV or more lies 2.39 eV higher.", "Direct absorption that is under 1 per μm, but can still matter in a thick piece, begins at the least direct gap of 2.81 eV.", "Some polarisation reaches 1 per μm at 3.89 eV, but from 3.98 to 5.14 eV none does, and only at 5.18 eV do they all. By axis, it is first reached at 5.18 eV across c and 3.89 eV along c. In between, the strongest absorption falls back to 0.38 per μm, at 4.90 eV.", "Up to 10 eV, the mean ε₂, smoothed by 0.1 eV, has a peak of 7.0 at 7.4 eV.", "Sunlight (AM1.5G) offers 3.6 mA/cm² above the band gap of 2.74 eV, of which a film 500 nm thick on a mirror, with no reflection at its front, absorbs 0.7 by direct transitions. With only the radiative loss of a perfect absorber with that gap, a film's efficiency would be 1.6%. That is as uncertain as the absorption near the edge.", "The shift exceeds the gap that it corrects, so the strength of the absorption near the edge is uncertain. Where that absorption is strong, the index is uncertain too, even at long wavelengths. In a magnet one shift for all transitions is crude, and those within an ion's own shell, which colour many such crystals, are missing. r²SCAN+U misplaces the f levels of Ce, so the transitions from or to them are unreliable.", "A weaker band lies below the main absorption, and the onset at 1 per μm may be either's.", "The remaining notes are on the crystal's structure and ground state.", "The magnetic order is undecided, since the lowest states are too close to rank with confidence."]}, "run_times": {"this_property": ["HSE06 single point with band energies (46 atoms, 12 k-points, bands at 4 k-points, spin-polarised): 8.1 min on 32 vCPUs (AMD EPYC).", "r²SCAN+U single point with independent-particle optics, 2 runs (46 atoms, 96 k-points, spin-polarised): 3.0 min (1 k-point for the optics, 132 empty bands) and 70 min (208 empty bands, k·p interpolation between the k-points) on 16 vCPUs (AMD EPYC).", "Together these used 24 vCPU-hours."]}}